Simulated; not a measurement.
{"material": "amorphous In₀.₆Ti₀.₄O₁.₇ on GaN", "family": "amorphous insulators on GaN and silicon carbide", "design": {"channel": "GaN", "host": "In", "guest": "Ti", "share": 0.4, "nitrogen": 0}, "what": "one periodic stack of amorphous In₀.₆Ti₀.₄O₁.₇ and GaN(0001), with two interfaces", "formula": "Ga120In26Ti17H18N120O82", "method": "Quenched from the melt with the learned potential PET-MAD, and partly relaxed in r²SCAN with the channel's inner planes held. The barriers use this stack's line-up, HSE06 edges for the channel, and dielectric-dependent PBE0 edges for the vibrating glass. The channel is two mirrored halves, whose backs are capped with hydrogen and face each other across a gap.", "check_against_measurements": {"summary": "Barriers for holes were compared with 18 photoemission values from three groups, mostly of simple oxides on GaN. A change of insulator within one group's values was 0.63 eV off, against 1.03 eV for predicting no change, but among the metal oxides alone it was hardly better than predicting no change. Barriers for electrons failed the same check (1.6 eV off, no better than no change), and oxynitrides, the interface's own dipole and the other properties are unchecked.", "properties": {"barrier for holes": {"bar": "missed, with an error in a change of 0.63 eV, where 0.5 was allowed and predicting no change gives 1.03", "least_change_taken_as_resolved": "0.65 eV"}}, "failed": {"barrier for electrons": "an error in a change of 1.63 eV, against a bar of 0.50 and 1.60 for predicting no change"}}, "known_limit": "Against 12 measured cases on GaN and SiC, ten of this method's conduction edges were within about 0.8 eV, as often high as low. MgO's was about 3 eV too low, and that of an oxide of Al and Ti 1.5 eV too high. So a change in the barrier for electrons between insulators was no better than predicting none.", "caveats": ["By our own rule, a cell is partly crystallised if its cations' strongest Bragg peak is over half a perfect crystal's. Glassy ones have 0.15 to 0.4 of it, and some lie between.", "The hybrid's gaps of these glasses can miss those of real films by about 2 eV either way. Silica's is 9.9 eV against a measured 8.9 (Afanas'ev and Stesmans, 2000), and MgO's barriers on GaN are 2.3 eV for holes and 0.1 for electrons, against a measured 1.2 and 2.8 (Supardan and colleagues, 2019)."], "quench_ps": 13.8, "partly_crystallised": false, "strongest_bragg_peak_of_the_cations": 0.373, "barriers_ev": {"electrons": -0.555, "holes": 1.487}, "r2scan_gap_at_one_k_point_ev": 1.78, "largest_force_left_ev_angstrom": 0.086, "structure_from_learned_potential": {"lattice_angstrom": [[9.567, 5.524, 0.0], [-9.567, 5.524, 0.0], [0.0, 0.0, 46.669]], "sites_fractional": [["Ga", 0.9955, 0.4991, 0.6019], ["Ga", 0.1651, 0.8334, 0.6004], ["Ga", 0.9962, 0.0007, 0.6], ["Ga", 0.1654, 0.3332, 0.6034], ["Ga", 0.3308, 0.6658, 0.6029], ["Ga", 0.3315, 0.1675, 0.5998], ["Ga", 0.5013, 0.4998, 0.6038], ["Ga", 0.6622, 0.8358, 0.5988], ["Ga", 0.4966, 0.9986, 0.6015], ["Ga", 0.6618, 0.3337, 0.6023], ["Ga", 0.831, 0.6701, 0.6029], ["Ga", 0.8298, 0.1642, 0.6014], ["N", 0.1624, 0.6651, 0.5879], ["N", 0.332, 0.9995, 0.5871], ["N", 0.165, 0.1679, 0.5873], ["N", 0.3333, 0.4979, 0.589], ["N", 0.4932, 0.8329, 0.5868], ["N", 0.4983, 0.3345, 0.5875], ["N", 0.6643, 0.6676, 0.5879], ["N", 0.8308, 0.0013, 0.5863], ["N", 0.6633, 0.167, 0.5881], ["N", 0.8294, 0.5017, 0.5885], ["N", 0.9986, 0.834, 0.5877], ["N", 0.9978, 0.332, 0.5885], ["Ga", 0.1664, 0.6662, 0.5461], ["Ga", 0.3335, 0.9998, 0.5455], ["Ga", 0.1666, 0.1675, 0.5457], ["Ga", 0.3338, 0.4995, 0.5468], ["Ga", 0.4983, 0.8331, 0.5455], ["Ga", 0.5003, 0.3343, 0.5459], ["Ga", 0.6662, 0.666, 0.5461], ["Ga", 0.8331, 0.0005, 0.5451], ["Ga", 0.6661, 0.1668, 0.5461], ["Ga", 0.8329, 0.5004, 0.5464], ["Ga", 0.9995, 0.833, 0.5458], ["Ga", 0.0002, 0.3331, 0.5463], ["N", 0.0, 0.5, 0.5318], ["N", 0.1667, 0.8333, 0.5318], ["N", 0.0, 0.0, 0.5318], ["N", 0.1667, 0.3333, 0.5318], ["N", 0.3333, 0.6667, 0.5318], ["N", 0.3333, 0.1667, 0.5318], ["N", 0.5, 0.5, 0.5318], ["N", 0.6667, 0.8333, 0.5318], ["N", 0.5, 0.0, 0.5318], ["N", 0.6667, 0.3333, 0.5318], ["N", 0.8333, 0.6667, 0.5318], ["N", 0.8333, 0.1667, 0.5318], ["Ga", 0.0, 0.5, 0.4899], ["Ga", 0.1667, 0.8333, 0.4899], ["Ga", 0.0, 0.0, 0.4899], ["Ga", 0.1667, 0.3333, 0.4899], ["Ga", 0.3333, 0.6667, 0.4899], ["Ga", 0.3333, 0.1667, 0.4899], ["Ga", 0.5, 0.5, 0.4899], ["Ga", 0.6667, 0.8333, 0.4899], ["Ga", 0.5, 0.0, 0.4899], ["Ga", 0.6667, 0.3333, 0.4899], ["Ga", 0.8333, 0.6667, 0.4899], ["Ga", 0.8333, 0.1667, 0.4899], ["N", 0.1667, 0.6667, 0.4762], ["N", 0.3333, 1.0, 0.4762], ["N", 0.1667, 0.1667, 0.4762], ["N", 0.3333, 0.5, 0.4762], ["N", 0.5, 0.8333, 0.4762], ["N", 0.5, 0.3333, 0.4762], ["N", 0.6667, 0.6667, 0.4762], ["N", 0.8333, 1.0, 0.4762], ["N", 0.6667, 0.1667, 0.4762], ["N", 0.8333, 0.5, 0.4762], ["N", 0.0, 0.8333, 0.4762], ["N", 1.0, 0.3333, 0.4762], ["Ga", 0.1667, 0.6667, 0.4343], ["Ga", 0.3333, 1.0, 0.4343], ["Ga", 0.1667, 0.1667, 0.4343], ["Ga", 0.3333, 0.5, 0.4343], ["Ga", 0.5, 0.8333, 0.4343], ["Ga", 0.5, 0.3333, 0.4343], ["Ga", 0.6667, 0.6667, 0.4343], ["Ga", 0.8333, 1.0, 0.4343], ["Ga", 0.6667, 0.1667, 0.4343], ["Ga", 0.8333, 0.5, 0.4343], ["Ga", 0.0, 0.8333, 0.4343], ["Ga", 1.0, 0.3333, 0.4343], ["N", 0.0, 0.5, 0.4205], ["N", 0.1667, 0.8333, 0.4205], ["N", 0.0, 0.0, 0.4205], ["N", 0.1667, 0.3333, 0.4205], ["N", 0.3333, 0.6667, 0.4205], ["N", 0.3333, 0.1667, 0.4205], ["N", 0.5, 0.5, 0.4205], ["N", 0.6667, 0.8333, 0.4205], ["N", 0.5, 0.0, 0.4205], ["N", 0.6667, 0.3333, 0.4205], ["N", 0.8333, 0.6667, 0.4205], ["N", 0.8333, 0.1667, 0.4205], ["Ga", 0.0, 0.5, 0.3786], ["Ga", 0.1667, 0.8333, 0.3786], ["Ga", 0.0, 0.0, 0.3786], ["Ga", 0.1667, 0.3333, 0.3786], ["Ga", 0.3333, 0.6667, 0.3786], ["Ga", 0.3333, 0.1667, 0.3786], ["Ga", 0.5, 0.5, 0.3786], ["Ga", 0.6667, 0.8333, 0.3786], ["Ga", 0.5, 0.0, 0.3786], ["Ga", 0.6667, 0.3333, 0.3786], ["Ga", 0.8333, 0.6667, 0.3786], ["Ga", 0.8333, 0.1667, 0.3786], ["N", 0.1667, 0.6667, 0.3649], ["N", 0.3333, 1.0, 0.3649], ["N", 0.1667, 0.1667, 0.3649], ["N", 0.3333, 0.5, 0.3649], ["N", 0.5, 0.8333, 0.3649], ["N", 0.5, 0.3333, 0.3649], ["N", 0.6667, 0.6667, 0.3649], ["N", 0.8333, 1.0, 0.3649], ["N", 0.6667, 0.1667, 0.3649], ["N", 0.8333, 0.5, 0.3649], ["N", 0.0, 0.8333, 0.3649], ["N", 1.0, 0.3333, 0.3649], ["H", 0.3333, 1.0, 0.343], ["H", 0.1667, 0.1667, 0.343], ["H", 0.3333, 0.5, 0.343], ["H", 0.5, 0.8333, 0.343], ["H", 0.6667, 0.6667, 0.343], ["H", 0.6667, 0.1667, 0.343], ["H", 0.8333, 0.5, 0.343], ["H", 0.0, 0.8333, 0.343], ["H", 1.0, 0.3333, 0.343], ["Ga", 0.0045, 0.5032, 0.9983], ["Ga", 0.1712, 0.8345, 0.9999], ["Ga", 0.0007, 0.9997, 0.9995], ["Ga", 0.1682, 0.3335, 0.9989], ["Ga", 0.3351, 0.6633, 0.9973], ["Ga", 0.3341, 0.1646, 0.9993], ["Ga", 0.5019, 0.4987, 0.0009], ["Ga", 0.6678, 0.8314, 0.9999], ["Ga", 0.5016, 0.0021, 0.0002], ["Ga", 0.6715, 0.3362, 0.0008], ["Ga", 0.8389, 0.6675, 0.0016], ["Ga", 0.8329, 0.1664, 0.9996], ["N", 0.1718, 0.6674, 0.013], ["N", 0.3352, 0.0004, 0.0144], ["N", 0.1677, 0.1667, 0.0133], ["N", 0.3345, 0.4999, 0.0135], ["N", 0.4995, 0.832, 0.0123], ["N", 0.5012, 0.3309, 0.0134], ["N", 0.6697, 0.6662, 0.0142], ["N", 0.8339, 0.9997, 0.0136], ["N", 0.6678, 0.1675, 0.0141], ["N", 0.8385, 0.501, 0.0146], ["N", 0.0051, 0.8359, 0.0136], ["N", 0.0009, 0.3343, 0.0125], ["Ga", 0.1676, 0.6666, 0.0548], ["Ga", 0.3336, 0.0002, 0.0556], ["Ga", 0.1669, 0.1668, 0.055], ["Ga", 0.3331, 0.5003, 0.0552], ["Ga", 0.4993, 0.8327, 0.0547], ["Ga", 0.4999, 0.3325, 0.0553], ["Ga", 0.6671, 0.6667, 0.0557], ["Ga", 0.8335, 0.0001, 0.0552], ["Ga", 0.6669, 0.1667, 0.0556], ["Ga", 0.8346, 0.5, 0.0558], ["Ga", 0.0012, 0.8342, 0.0554], ["Ga", 0.0002, 0.3338, 0.0547], ["N", 0.0, 0.5, 0.0694], ["N", 0.1667, 0.8333, 0.0694], ["N", 0.0, 0.0, 0.0694], ["N", 0.1667, 0.3333, 0.0694], ["N", 0.3333, 0.6667, 0.0694], ["N", 0.3333, 0.1667, 0.0694], ["N", 0.5, 0.5, 0.0694], ["N", 0.6667, 0.8333, 0.0694], ["N", 0.5, 0.0, 0.0694], ["N", 0.6667, 0.3333, 0.0694], ["N", 0.8333, 0.6667, 0.0694], ["N", 0.8333, 0.1667, 0.0694], ["Ga", 0.0, 0.5, 0.1113], ["Ga", 0.1667, 0.8333, 0.1113], ["Ga", 0.0, 0.0, 0.1113], ["Ga", 0.1667, 0.3333, 0.1113], ["Ga", 0.3333, 0.6667, 0.1113], ["Ga", 0.3333, 0.1667, 0.1113], ["Ga", 0.5, 0.5, 0.1113], ["Ga", 0.6667, 0.8333, 0.1113], ["Ga", 0.5, 0.0, 0.1113], ["Ga", 0.6667, 0.3333, 0.1113], ["Ga", 0.8333, 0.6667, 0.1113], ["Ga", 0.8333, 0.1667, 0.1113], ["N", 0.1667, 0.6667, 0.125], ["N", 0.3333, 1.0, 0.125], ["N", 0.1667, 0.1667, 0.125], ["N", 0.3333, 0.5, 0.125], ["N", 0.5, 0.8333, 0.125], ["N", 0.5, 0.3333, 0.125], ["N", 0.6667, 0.6667, 0.125], ["N", 0.8333, 1.0, 0.125], ["N", 0.6667, 0.1667, 0.125], ["N", 0.8333, 0.5, 0.125], ["N", 0.0, 0.8333, 0.125], ["N", 1.0, 0.3333, 0.125], ["Ga", 0.1667, 0.6667, 0.167], ["Ga", 0.3333, 1.0, 0.167], ["Ga", 0.1667, 0.1667, 0.167], ["Ga", 0.3333, 0.5, 0.167], ["Ga", 0.5, 0.8333, 0.167], ["Ga", 0.5, 0.3333, 0.167], ["Ga", 0.6667, 0.6667, 0.167], ["Ga", 0.8333, 1.0, 0.167], ["Ga", 0.6667, 0.1667, 0.167], ["Ga", 0.8333, 0.5, 0.167], ["Ga", 0.0, 0.8333, 0.167], ["Ga", 1.0, 0.3333, 0.167], ["N", 0.0, 0.5, 0.1807], ["N", 0.1667, 0.8333, 0.1807], ["N", 0.0, 0.0, 0.1807], ["N", 0.1667, 0.3333, 0.1807], ["N", 0.3333, 0.6667, 0.1807], ["N", 0.3333, 0.1667, 0.1807], ["N", 0.5, 0.5, 0.1807], ["N", 0.6667, 0.8333, 0.1807], ["N", 0.5, 0.0, 0.1807], ["N", 0.6667, 0.3333, 0.1807], ["N", 0.8333, 0.6667, 0.1807], ["N", 0.8333, 0.1667, 0.1807], ["Ga", 0.0, 0.5, 0.2226], ["Ga", 0.1667, 0.8333, 0.2226], ["Ga", 0.0, 0.0, 0.2226], ["Ga", 0.1667, 0.3333, 0.2226], ["Ga", 0.3333, 0.6667, 0.2226], ["Ga", 0.3333, 0.1667, 0.2226], ["Ga", 0.5, 0.5, 0.2226], ["Ga", 0.6667, 0.8333, 0.2226], ["Ga", 0.5, 0.0, 0.2226], ["Ga", 0.6667, 0.3333, 0.2226], ["Ga", 0.8333, 0.6667, 0.2226], ["Ga", 0.8333, 0.1667, 0.2226], ["N", 0.1667, 0.6667, 0.2363], ["N", 0.3333, 1.0, 0.2363], ["N", 0.1667, 0.1667, 0.2363], ["N", 0.3333, 0.5, 0.2363], ["N", 0.5, 0.8333, 0.2363], ["N", 0.5, 0.3333, 0.2363], ["N", 0.6667, 0.6667, 0.2363], ["N", 0.8333, 1.0, 0.2363], ["N", 0.6667, 0.1667, 0.2363], ["N", 0.8333, 0.5, 0.2363], ["N", 0.0, 0.8333, 0.2363], ["N", 1.0, 0.3333, 0.2363], ["H", 0.3333, 1.0, 0.2582], ["H", 0.1667, 0.1667, 0.2582], ["H", 0.3333, 0.5, 0.2582], ["H", 0.5, 0.8333, 0.2582], ["H", 0.6667, 0.6667, 0.2582], ["H", 0.6667, 0.1667, 0.2582], ["H", 0.8333, 0.5, 0.2582], ["H", 0.0, 0.8333, 0.2582], ["H", 1.0, 0.3333, 0.2582], ["O", 0.3061, 0.6206, 0.7025], ["In", 0.366, 0.4871, 0.7202], ["O", 0.7343, 0.5312, 0.9137], ["O", 0.6097, 0.849, 0.806], ["O", 0.1767, 0.3326, 0.9597], ["Ti", 0.7385, 0.0231, 0.8153], ["In", 0.6665, 0.7166, 0.6643], ["O", 0.6929, 0.0466, 0.9041], ["O", 0.8515, 0.6121, 0.7493], ["O", 0.4906, 0.7827, 0.8684], ["In", 0.7384, 0.5199, 0.8261], ["In", 0.6746, 0.6517, 0.9392], ["Ti", 0.9705, 0.4781, 0.8855], ["O", 0.9998, 0.3986, 0.6956], ["O", 0.385, 0.0551, 0.8568], ["In", 0.9364, 0.5278, 0.7211], ["In", 0.4737, 0.3096, 0.7711], ["O", 0.6499, 0.8565, 0.6373], ["In", 0.4994, 0.9813, 0.8792], ["O", 0.5429, 0.5049, 0.6425], ["Ti", 0.8758, 0.8449, 0.8329], ["O", 0.1793, 0.856, 0.6407], ["O", 0.9483, 0.3046, 0.8643], ["O", 0.6779, 0.063, 0.7788], ["O", 0.4973, 0.0288, 0.9608], ["O", 0.9848, 0.4897, 0.6413], ["O", 0.7992, 0.1494, 0.6412], ["O", 0.9543, 0.1363, 0.7482], ["O", 0.6691, 0.8958, 0.6899], ["O", 0.6724, 0.1426, 0.6899], ["In", 0.8481, 0.9577, 0.7186], ["O", 0.2036, 0.8475, 0.9605], ["O", 0.3386, 0.1578, 0.6392], ["O", 0.8073, 0.1475, 0.9604], ["O", 0.0139, 0.5356, 0.9593], ["O", 0.3401, 0.5234, 0.8357], ["O", 0.3269, 0.6403, 0.9569], ["Ti", 0.5631, 0.8507, 0.7664], ["O", 0.5046, 0.4863, 0.7509], ["In", 0.1898, 0.6811, 0.9337], ["In", 0.2337, 0.1045, 0.7173], ["O", 0.1738, 0.5615, 0.886], ["O", 0.8002, 0.8193, 0.9079], ["O", 0.5604, 0.5524, 0.6954], ["In", 0.1644, 0.5584, 0.6671], ["O", 0.8455, 0.6596, 0.9622], ["Ti", 0.5874, 0.4019, 0.672], ["O", 0.1797, 0.4183, 0.7473], ["O", 0.7923, 0.3847, 0.8037], ["O", 0.1852, 0.0103, 0.911], ["In", 0.0012, 0.794, 0.6705], ["In", 0.3542, 0.1859, 0.8858], ["O", 0.9559, 0.1359, 0.6919], ["In", 0.5282, 0.1233, 0.7218], ["Ti", 0.0827, 0.1523, 0.6642], ["Ti", 0.0372, 0.2891, 0.7241], ["O", 0.4933, 0.1418, 0.9102], ["O", 0.2773, 0.2372, 0.8499], ["In", 0.2917, 0.784, 0.7201], ["O", 0.3141, 0.1356, 0.96], ["In", 0.8222, 0.3274, 0.6658], ["O", 0.9851, 0.0193, 0.6389], ["O", 0.6693, 0.8187, 0.9605], ["In", 0.1979, 0.5653, 0.7768], ["Ti", 0.9307, 0.3723, 0.8272], ["O", 0.8376, 0.7803, 0.698], ["In", 0.0166, 0.7831, 0.769], ["Ti", 0.6418, 0.7485, 0.8785], ["Ti", 0.7777, 0.26, 0.774], ["Ti", 0.3269, 0.0117, 0.658], ["In", 0.2136, 0.917, 0.8349], ["O", 0.855, 0.3674, 0.9128], ["O", 0.8654, 0.7129, 0.8066], ["O", 0.4837, 0.995, 0.6432], ["Ti", 0.8411, 0.5117, 0.9392], ["O", 0.0448, 0.9588, 0.7435], ["O", 0.2075, 0.2807, 0.7068], ["O", 0.0206, 0.8664, 0.8565], ["O", 0.6568, 0.3326, 0.642], ["O", 0.5072, 0.4991, 0.9619], ["O", 0.1525, 0.314, 0.6433], ["In", 0.8173, 0.9901, 0.9381], ["O", 0.9033, 0.9902, 0.8087], ["O", 0.3288, 0.6606, 0.6411], ["O", 0.9138, 0.3549, 0.7475], ["O", 0.5288, 0.3974, 0.8138], ["O", 0.7076, 0.6747, 0.8513], ["O", 0.4834, 0.9256, 0.7399], ["O", 0.6936, 0.8162, 0.748], ["O", 0.2649, 0.7613, 0.8371], ["O", 0.7077, 0.3576, 0.9616], ["O", 0.5272, 0.625, 0.9049], ["O", 0.3403, 0.9713, 0.6973], ["Ti", 0.3469, 0.3661, 0.8241], ["O", 0.8834, 0.4969, 0.8537], ["In", 0.6732, 0.1884, 0.9355], ["O", 0.4036, 0.6868, 0.767], ["In", 0.153, 0.1592, 0.9365], ["O", 0.0958, 0.5014, 0.8145], ["O", 0.0082, 0.6497, 0.9088], ["O", 0.1426, 0.0184, 0.6791], ["O", 0.8931, 0.224, 0.8049], ["O", 0.4675, 0.252, 0.6927], ["In", 0.6943, 0.6326, 0.7313], ["In", 0.9963, 0.8318, 0.9013], ["In", 0.3507, 0.4839, 0.935], ["O", 0.1302, 0.9434, 0.7985], ["O", 0.7975, 0.9388, 0.8585], ["O", 0.8359, 0.7028, 0.6419], ["O", 0.3037, 0.3122, 0.9096], ["O", 0.3345, 0.8658, 0.9112], ["O", 0.2576, 0.274, 0.7907], ["O", 0.9628, 0.1166, 0.9046], ["In", 0.0725, 0.0927, 0.7798], ["O", 0.7592, 0.4588, 0.6918], ["O", 0.0877, 0.6897, 0.6939], ["Ti", 0.3418, 0.9997, 0.939], ["O", 0.6368, 0.2729, 0.7557], ["Ti", 0.3066, 0.6474, 0.8558], ["Ti", 0.844, 0.1128, 0.8778], ["Ti", 0.6516, 0.0041, 0.6627], ["O", 0.3619, 0.1243, 0.7497], ["O", 0.9901, 0.0, 0.9597], ["O", 0.1351, 0.6899, 0.7539], ["O", 0.686, 0.0855, 0.8472]]}, "structure_after_r2scan": {"lattice_angstrom": [[9.567, 5.524, 0.0], [-9.567, 5.524, 0.0], [0.0, 0.0, 46.669]], "sites_fractional": [["Ga", 0.9953, 0.4984, 0.6019], ["Ga", 0.165, 0.8328, 0.6002], ["Ga", 0.9967, 0.0015, 0.5998], ["Ga", 0.1654, 0.3335, 0.6035], ["Ga", 0.3311, 0.6659, 0.6026], ["Ga", 0.3319, 0.1675, 0.5999], ["Ga", 0.5017, 0.4997, 0.6036], ["Ga", 0.6621, 0.8354, 0.5987], ["Ga", 0.4969, 0.9985, 0.6011], ["Ga", 0.6621, 0.3337, 0.6021], ["Ga", 0.8316, 0.6708, 0.6027], ["Ga", 0.8294, 0.1637, 0.6013], ["N", 0.1623, 0.6647, 0.5879], ["N", 0.332, 0.9996, 0.5871], ["N", 0.1658, 0.169, 0.5876], ["N", 0.3335, 0.4978, 0.5891], ["N", 0.4936, 0.833, 0.5867], ["N", 0.4985, 0.3342, 0.5875], ["N", 0.6647, 0.6677, 0.5879], ["N", 0.8308, 0.001, 0.5863], ["N", 0.6635, 0.1672, 0.588], ["N", 0.8297, 0.5019, 0.5886], ["N", 0.9991, 0.8349, 0.5877], ["N", 0.9978, 0.3314, 0.5885], ["Ga", 0.1663, 0.6661, 0.546], ["Ga", 0.3335, 0.9999, 0.5454], ["Ga", 0.1668, 0.1679, 0.5457], ["Ga", 0.3337, 0.4994, 0.5468], ["Ga", 0.4983, 0.8331, 0.5454], ["Ga", 0.5003, 0.3343, 0.5458], ["Ga", 0.6663, 0.6661, 0.546], ["Ga", 0.8331, 0.0006, 0.545], ["Ga", 0.6661, 0.1669, 0.5459], ["Ga", 0.8329, 0.5005, 0.5463], ["Ga", 0.9996, 0.8331, 0.5457], ["Ga", 0.0002, 0.333, 0.5463], ["N", 0.0, 0.5, 0.5318], ["N", 0.1667, 0.8333, 0.5318], ["N", 0.0, 0.0, 0.5318], ["N", 0.1667, 0.3333, 0.5318], ["N", 0.3333, 0.6667, 0.5318], ["N", 0.3333, 0.1667, 0.5318], ["N", 0.5, 0.5, 0.5318], ["N", 0.6667, 0.8333, 0.5318], ["N", 0.5, 0.0, 0.5318], ["N", 0.6667, 0.3333, 0.5318], ["N", 0.8333, 0.6667, 0.5318], ["N", 0.8333, 0.1667, 0.5318], ["Ga", 0.0, 0.5, 0.4899], ["Ga", 0.1667, 0.8333, 0.4899], ["Ga", 0.0, 0.0, 0.4899], ["Ga", 0.1667, 0.3333, 0.4899], ["Ga", 0.3333, 0.6667, 0.4899], ["Ga", 0.3333, 0.1667, 0.4899], ["Ga", 0.5, 0.5, 0.4899], ["Ga", 0.6667, 0.8333, 0.4899], ["Ga", 0.5, 0.0, 0.4899], ["Ga", 0.6667, 0.3333, 0.4899], ["Ga", 0.8333, 0.6667, 0.4899], ["Ga", 0.8333, 0.1667, 0.4899], ["N", 0.1667, 0.6667, 0.4762], ["N", 0.3333, 1.0, 0.4762], ["N", 0.1667, 0.1667, 0.4762], ["N", 0.3333, 0.5, 0.4762], ["N", 0.5, 0.8333, 0.4762], ["N", 0.5, 0.3333, 0.4762], ["N", 0.6667, 0.6667, 0.4762], ["N", 0.8333, 1.0, 0.4762], ["N", 0.6667, 0.1667, 0.4762], ["N", 0.8333, 0.5, 0.4762], ["N", 0.0, 0.8333, 0.4762], ["N", 1.0, 0.3333, 0.4762], ["Ga", 0.1667, 0.6667, 0.4343], ["Ga", 0.3333, 1.0, 0.4343], ["Ga", 0.1667, 0.1667, 0.4343], ["Ga", 0.3333, 0.5, 0.4343], ["Ga", 0.5, 0.8333, 0.4343], ["Ga", 0.5, 0.3333, 0.4343], ["Ga", 0.6667, 0.6667, 0.4343], ["Ga", 0.8333, 1.0, 0.4343], ["Ga", 0.6667, 0.1667, 0.4343], ["Ga", 0.8333, 0.5, 0.4343], ["Ga", 0.0, 0.8333, 0.4343], ["Ga", 1.0, 0.3333, 0.4343], ["N", 0.0, 0.5, 0.4205], ["N", 0.1667, 0.8333, 0.4205], ["N", 0.0, 0.0, 0.4205], ["N", 0.1667, 0.3333, 0.4205], ["N", 0.3333, 0.6667, 0.4205], ["N", 0.3333, 0.1667, 0.4205], ["N", 0.5, 0.5, 0.4205], ["N", 0.6667, 0.8333, 0.4205], ["N", 0.5, 0.0, 0.4205], ["N", 0.6667, 0.3333, 0.4205], ["N", 0.8333, 0.6667, 0.4205], ["N", 0.8333, 0.1667, 0.4205], ["Ga", 0.0, 0.5, 0.3786], ["Ga", 0.1667, 0.8333, 0.3786], ["Ga", 0.0, 0.0, 0.3786], ["Ga", 0.1667, 0.3333, 0.3786], ["Ga", 0.3333, 0.6667, 0.3786], ["Ga", 0.3333, 0.1667, 0.3786], ["Ga", 0.5, 0.5, 0.3786], ["Ga", 0.6667, 0.8333, 0.3786], ["Ga", 0.5, 0.0, 0.3786], ["Ga", 0.6667, 0.3333, 0.3786], ["Ga", 0.8333, 0.6667, 0.3786], ["Ga", 0.8333, 0.1667, 0.3786], ["N", 0.1667, 0.6667, 0.3649], ["N", 0.3333, 1.0, 0.3649], ["N", 0.1667, 0.1667, 0.3649], ["N", 0.3333, 0.5, 0.3649], ["N", 0.5, 0.8333, 0.3649], ["N", 0.5, 0.3333, 0.3649], ["N", 0.6667, 0.6667, 0.3649], ["N", 0.8333, 1.0, 0.3649], ["N", 0.6667, 0.1667, 0.3649], ["N", 0.8333, 0.5, 0.3649], ["N", 0.0, 0.8333, 0.3649], ["N", 1.0, 0.3333, 0.3649], ["H", 0.3333, 1.0, 0.343], ["H", 0.1667, 0.1667, 0.343], ["H", 0.3333, 0.5, 0.343], ["H", 0.5, 0.8333, 0.343], ["H", 0.6667, 0.6667, 0.343], ["H", 0.6667, 0.1667, 0.343], ["H", 0.8333, 0.5, 0.343], ["H", 0.0, 0.8333, 0.343], ["H", 1.0, 0.3333, 0.343], ["Ga", 0.0046, 0.5031, 0.9986], ["Ga", 0.1719, 0.8342, 0.0001], ["Ga", 0.0007, 0.9994, 0.9996], ["Ga", 0.1683, 0.3331, 0.9989], ["Ga", 0.3351, 0.6626, 0.9975], ["Ga", 0.334, 0.164, 0.9994], ["Ga", 0.5015, 0.498, 0.0009], ["Ga", 0.6675, 0.8307, 1.0], ["Ga", 0.502, 0.0022, 0.0004], ["Ga", 0.672, 0.3363, 0.0009], ["Ga", 0.8391, 0.6675, 0.0017], ["Ga", 0.8331, 0.1659, 0.9996], ["N", 0.1721, 0.6672, 0.013], ["N", 0.3356, 0.0002, 0.0144], ["N", 0.1679, 0.1663, 0.0132], ["N", 0.3347, 0.4994, 0.0135], ["N", 0.4998, 0.832, 0.0122], ["N", 0.5014, 0.3304, 0.0133], ["N", 0.6697, 0.6656, 0.0141], ["N", 0.8339, 0.9991, 0.0135], ["N", 0.6685, 0.1677, 0.014], ["N", 0.8388, 0.501, 0.0145], ["N", 0.0057, 0.8357, 0.0135], ["N", 0.0012, 0.334, 0.0124], ["Ga", 0.1676, 0.6666, 0.055], ["Ga", 0.3336, 0.0002, 0.0557], ["Ga", 0.1669, 0.1669, 0.0551], ["Ga", 0.3331, 0.5002, 0.0553], ["Ga", 0.4993, 0.8327, 0.0549], ["Ga", 0.4999, 0.3325, 0.0554], ["Ga", 0.667, 0.6666, 0.0558], ["Ga", 0.8335, 0.0, 0.0554], ["Ga", 0.667, 0.1668, 0.0557], ["Ga", 0.8345, 0.5, 0.0559], ["Ga", 0.0013, 0.8342, 0.0555], ["Ga", 0.0002, 0.3337, 0.0548], ["N", 0.0, 0.5, 0.0694], ["N", 0.1667, 0.8333, 0.0694], ["N", 0.0, 0.0, 0.0694], ["N", 0.1667, 0.3333, 0.0694], ["N", 0.3333, 0.6667, 0.0694], ["N", 0.3333, 0.1667, 0.0694], ["N", 0.5, 0.5, 0.0694], ["N", 0.6667, 0.8333, 0.0694], ["N", 0.5, 0.0, 0.0694], ["N", 0.6667, 0.3333, 0.0694], ["N", 0.8333, 0.6667, 0.0694], ["N", 0.8333, 0.1667, 0.0694], ["Ga", 0.0, 0.5, 0.1113], ["Ga", 0.1667, 0.8333, 0.1113], ["Ga", 0.0, 0.0, 0.1113], ["Ga", 0.1667, 0.3333, 0.1113], ["Ga", 0.3333, 0.6667, 0.1113], ["Ga", 0.3333, 0.1667, 0.1113], ["Ga", 0.5, 0.5, 0.1113], ["Ga", 0.6667, 0.8333, 0.1113], ["Ga", 0.5, 0.0, 0.1113], ["Ga", 0.6667, 0.3333, 0.1113], ["Ga", 0.8333, 0.6667, 0.1113], ["Ga", 0.8333, 0.1667, 0.1113], ["N", 0.1667, 0.6667, 0.125], ["N", 0.3333, 1.0, 0.125], ["N", 0.1667, 0.1667, 0.125], ["N", 0.3333, 0.5, 0.125], ["N", 0.5, 0.8333, 0.125], ["N", 0.5, 0.3333, 0.125], ["N", 0.6667, 0.6667, 0.125], ["N", 0.8333, 1.0, 0.125], ["N", 0.6667, 0.1667, 0.125], ["N", 0.8333, 0.5, 0.125], ["N", 0.0, 0.8333, 0.125], ["N", 1.0, 0.3333, 0.125], ["Ga", 0.1667, 0.6667, 0.167], ["Ga", 0.3333, 1.0, 0.167], ["Ga", 0.1667, 0.1667, 0.167], ["Ga", 0.3333, 0.5, 0.167], ["Ga", 0.5, 0.8333, 0.167], ["Ga", 0.5, 0.3333, 0.167], ["Ga", 0.6667, 0.6667, 0.167], ["Ga", 0.8333, 1.0, 0.167], ["Ga", 0.6667, 0.1667, 0.167], ["Ga", 0.8333, 0.5, 0.167], ["Ga", 0.0, 0.8333, 0.167], ["Ga", 1.0, 0.3333, 0.167], ["N", 0.0, 0.5, 0.1807], ["N", 0.1667, 0.8333, 0.1807], ["N", 0.0, 0.0, 0.1807], ["N", 0.1667, 0.3333, 0.1807], ["N", 0.3333, 0.6667, 0.1807], ["N", 0.3333, 0.1667, 0.1807], ["N", 0.5, 0.5, 0.1807], ["N", 0.6667, 0.8333, 0.1807], ["N", 0.5, 0.0, 0.1807], ["N", 0.6667, 0.3333, 0.1807], ["N", 0.8333, 0.6667, 0.1807], ["N", 0.8333, 0.1667, 0.1807], ["Ga", 0.0, 0.5, 0.2226], ["Ga", 0.1667, 0.8333, 0.2226], ["Ga", 0.0, 0.0, 0.2226], ["Ga", 0.1667, 0.3333, 0.2226], ["Ga", 0.3333, 0.6667, 0.2226], ["Ga", 0.3333, 0.1667, 0.2226], ["Ga", 0.5, 0.5, 0.2226], ["Ga", 0.6667, 0.8333, 0.2226], ["Ga", 0.5, 0.0, 0.2226], ["Ga", 0.6667, 0.3333, 0.2226], ["Ga", 0.8333, 0.6667, 0.2226], ["Ga", 0.8333, 0.1667, 0.2226], ["N", 0.1667, 0.6667, 0.2363], ["N", 0.3333, 1.0, 0.2363], ["N", 0.1667, 0.1667, 0.2363], ["N", 0.3333, 0.5, 0.2363], ["N", 0.5, 0.8333, 0.2363], ["N", 0.5, 0.3333, 0.2363], ["N", 0.6667, 0.6667, 0.2363], ["N", 0.8333, 1.0, 0.2363], ["N", 0.6667, 0.1667, 0.2363], ["N", 0.8333, 0.5, 0.2363], ["N", 0.0, 0.8333, 0.2363], ["N", 1.0, 0.3333, 0.2363], ["H", 0.3333, 1.0, 0.2582], ["H", 0.1667, 0.1667, 0.2582], ["H", 0.3333, 0.5, 0.2582], ["H", 0.5, 0.8333, 0.2582], ["H", 0.6667, 0.6667, 0.2582], ["H", 0.6667, 0.1667, 0.2582], ["H", 0.8333, 0.5, 0.2582], ["H", 0.0, 0.8333, 0.2582], ["H", 1.0, 0.3333, 0.2582], ["O", 0.3029, 0.6108, 0.7017], ["In", 0.367, 0.4837, 0.721], ["O", 0.739, 0.534, 0.9134], ["O", 0.6036, 0.8434, 0.8057], ["O", 0.1763, 0.3305, 0.9596], ["Ti", 0.7352, 0.0166, 0.815], ["In", 0.6663, 0.7131, 0.6643], ["O", 0.6951, 0.0469, 0.9041], ["O", 0.8531, 0.6084, 0.7494], ["O", 0.4935, 0.7825, 0.8689], ["In", 0.7377, 0.5147, 0.8266], ["In", 0.673, 0.6487, 0.9392], ["Ti", 0.9717, 0.474, 0.8858], ["O", 0.9982, 0.392, 0.6957], ["O", 0.3836, 0.0498, 0.8565], ["In", 0.9371, 0.5233, 0.721], ["In", 0.4743, 0.304, 0.7716], ["O", 0.65, 0.8548, 0.6374], ["In", 0.5002, 0.9797, 0.8793], ["O", 0.5427, 0.5042, 0.6425], ["Ti", 0.8758, 0.8394, 0.8327], ["O", 0.1791, 0.857, 0.6405], ["O", 0.9482, 0.3006, 0.8645], ["O", 0.6764, 0.0565, 0.7781], ["O", 0.4986, 0.0294, 0.9609], ["O", 0.985, 0.4841, 0.6414], ["O", 0.7963, 0.1469, 0.6411], ["O", 0.9518, 0.1301, 0.7481], ["O", 0.6702, 0.8937, 0.6898], ["O", 0.6706, 0.1387, 0.6899], ["In", 0.8475, 0.9524, 0.7186], ["O", 0.2054, 0.8454, 0.9605], ["O", 0.3369, 0.1578, 0.6394], ["O", 0.8076, 0.1461, 0.9604], ["O", 0.0135, 0.535, 0.9594], ["O", 0.3372, 0.5208, 0.8361], ["O", 0.3264, 0.6377, 0.957], ["Ti", 0.5602, 0.8431, 0.7656], ["O", 0.5064, 0.4792, 0.7509], ["In", 0.1912, 0.6791, 0.9336], ["In", 0.2327, 0.1004, 0.7172], ["O", 0.1772, 0.5558, 0.8877], ["O", 0.7994, 0.8173, 0.9079], ["O", 0.5585, 0.5487, 0.6954], ["In", 0.1667, 0.5321, 0.6654], ["O", 0.8459, 0.6601, 0.9622], ["Ti", 0.5853, 0.3988, 0.6721], ["O", 0.1794, 0.4109, 0.7474], ["O", 0.7864, 0.3749, 0.8041], ["O", 0.1842, 0.0073, 0.9109], ["In", 0.0019, 0.7904, 0.6709], ["In", 0.3528, 0.1809, 0.8858], ["O", 0.9562, 0.1322, 0.6919], ["In", 0.5256, 0.1168, 0.7218], ["Ti", 0.086, 0.1545, 0.6647], ["Ti", 0.0358, 0.2835, 0.7242], ["O", 0.4936, 0.1396, 0.9099], ["O", 0.281, 0.2369, 0.8498], ["In", 0.2865, 0.7758, 0.7182], ["O", 0.3133, 0.1332, 0.9601], ["In", 0.8195, 0.3245, 0.6659], ["O", 0.9906, 0.0288, 0.6384], ["O", 0.6693, 0.8166, 0.9605], ["In", 0.1981, 0.5595, 0.7766], ["Ti", 0.9272, 0.3655, 0.8271], ["O", 0.8368, 0.7758, 0.6982], ["In", 0.0183, 0.7781, 0.769], ["Ti", 0.6443, 0.747, 0.8788], ["Ti", 0.7761, 0.2533, 0.7738], ["Ti", 0.3275, 0.0102, 0.6575], ["In", 0.211, 0.9086, 0.8354], ["O", 0.8556, 0.3666, 0.913], ["O", 0.866, 0.7068, 0.8069], ["O", 0.4834, 0.9951, 0.6425], ["Ti", 0.8427, 0.5127, 0.9396], ["O", 0.0456, 0.954, 0.7436], ["O", 0.207, 0.2776, 0.7064], ["O", 0.0196, 0.8623, 0.8567], ["O", 0.6558, 0.3311, 0.642], ["O", 0.5052, 0.4963, 0.9617], ["O", 0.1543, 0.3235, 0.6442], ["In", 0.8171, 0.9884, 0.9383], ["O", 0.8995, 0.9826, 0.8083], ["O", 0.3285, 0.6627, 0.6409], ["O", 0.914, 0.3509, 0.7476], ["O", 0.5284, 0.3967, 0.8139], ["O", 0.7091, 0.6729, 0.8513], ["O", 0.4774, 0.9159, 0.7394], ["O", 0.691, 0.8097, 0.7477], ["O", 0.2593, 0.751, 0.839], ["O", 0.7072, 0.3576, 0.9615], ["O", 0.5264, 0.6204, 0.9044], ["O", 0.3389, 0.9684, 0.6968], ["Ti", 0.3467, 0.3645, 0.824], ["O", 0.8829, 0.4917, 0.8541], ["In", 0.6739, 0.1879, 0.9356], ["O", 0.4039, 0.6753, 0.7661], ["In", 0.1529, 0.1572, 0.9365], ["O", 0.0889, 0.4946, 0.8136], ["O", 0.0103, 0.6472, 0.9086], ["O", 0.1393, 0.016, 0.6791], ["O", 0.8916, 0.2169, 0.8049], ["O", 0.4667, 0.2496, 0.693], ["In", 0.6947, 0.6254, 0.731], ["In", 0.9951, 0.8278, 0.9016], ["In", 0.3487, 0.4811, 0.9348], ["O", 0.1285, 0.9373, 0.799], ["O", 0.7966, 0.9353, 0.8585], ["O", 0.8382, 0.7054, 0.6418], ["O", 0.3048, 0.3094, 0.9095], ["O", 0.336, 0.8647, 0.9113], ["O", 0.2569, 0.269, 0.791], ["O", 0.9635, 0.1139, 0.9045], ["In", 0.071, 0.0876, 0.7798], ["O", 0.757, 0.4553, 0.6921], ["O", 0.0853, 0.6867, 0.6946], ["Ti", 0.3422, 0.9981, 0.9394], ["O", 0.6365, 0.2677, 0.7555], ["Ti", 0.3096, 0.644, 0.8577], ["Ti", 0.8447, 0.1089, 0.8777], ["Ti", 0.6506, 0.0006, 0.6624], ["O", 0.3617, 0.1211, 0.7495], ["O", 0.9901, 0.9987, 0.9598], ["O", 0.1369, 0.6852, 0.7539], ["O", 0.6842, 0.0816, 0.8467]]}, "definitions": "The barrier for holes is the channel's valence edge less the insulator's, and that for electrons is the insulator's conduction edge less the channel's. By our own rule, the glass's valence edge passes over one filled level for every 20 anions, which in oxides usually puts it 0.2 to 0.7 eV under the highest, and with nitrogen can put it further. Its conduction edge passes over up to as many empty levels that are spread over fewer than ten atoms.", "run_times": ["r²SCAN and HSE06 on the channel's crystal (4 atoms): 11 s on 16 vCPUs (Intel Xeon).", "melt, quench and vibrations of the glass with PET-MAD, 6 runs (108 atoms): 738 to 2,748 s each on 4 vCPUs (AMD EPYC, Intel Xeon).", "r²SCAN relaxation of the glass in the DFT code, 6 runs (108 atoms): 266 to 1,177 s each on 16 vCPUs (Intel Xeon).", "levels of the glass in the DFT code, once with HSE06 and twice with dielectric-dependent PBE0, 6 runs (108 atoms): 435 to 688 s each on 16 vCPUs (Intel Xeon).", "melt and quench of the insulator on the channel with PET-MAD, 10 runs (293 atoms): 1,231 to 5,311 s each on 16 vCPUs (AMD EPYC).", "r²SCAN relaxation of the stack in the DFT code, 10 runs (383 atoms): 418 to 805 s each on 16 vCPUs (Intel Xeon)."]}